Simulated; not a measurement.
{"formula": "Pd4Cu3Ag2", "space_group": "C2/m", "property": "orbital make-up of the electronic states", "method": {"name": "r²SCAN, with Löwdin's projections of the states", "program": "our DFT code", "known_error": "In our tests on 61 crystals, our DFT code and VASP agreed within 0.05 eV on a centre and 1 point on a share nine times in ten, but another choice of orbitals often changes a share by 10 to 60% of itself, and typically moves a centre by 0.1 eV, or by 0.3 for an early metal's d and 0.7 for a metal's p."}, "notes": ["Our DFT code projects the states on free atoms' orbitals, made orthogonal by Löwdin's method, and our own script averages over energy, so counts and shares are approximate.", "A shell's centre is the mean energy of the middle 80% of its filled states, over all its element's atoms, and its marks are the means around their 10% and 90% points. Its count includes its share of the bonds, so a formally empty shell has one too.", "Energies are from the Fermi level, and states are counted down to −12 eV. A shell may have gaps between its marks, so its centre is a mean and needn't be a level. Weight in a distant band can pull a mark far out, and the centre too.", "Densities of states are of both spins, and are converged to about 5%, except beside narrow peaks and in dips. Those at the Fermi level are averaged over about 0.1 eV, so beside a steep edge they take in its tail.", "The rest of the states lies in shells that aren't named, such as most elements' outer s, or in no orbital, as between the atoms. Most metals' empty p shells aren't projected on, so their neighbours' counts and shares take in part of that weight."], "structure": {"cell": {"a": 8.565, "b": 3.945, "c": 8.095, "beta": 109.24}, "sites": [["Pd", "4i", 0.0181, 0, 0.3432], ["Pd", "4i", 0.3393, 0, 0.1125], ["Cu", "2a", 0, 0, 0], ["Cu", "4i", 0.3436, 0, 0.4426], ["Ag", "4i", 0.3218, 0, 0.7682]], "relaxed_in": "r²SCAN", "starting_structure": "a calculated one from the Alexandria database"}, "values": {"filled_shells": {"Pd 4d": {"electrons_per_atom": 9.5, "centre_eV": -2.3, "lower_mark_eV": -4.6, "upper_mark_eV": -0.6}, "Cu 3d": {"electrons_per_atom": 9.8, "centre_eV": -2.08, "lower_mark_eV": -3.6, "upper_mark_eV": -0.9}, "Ag 4d": {"electrons_per_atom": 9.8, "centre_eV": -4.53, "lower_mark_eV": -5.4, "upper_mark_eV": -2.1}}, "states_at_the_fermi_level_per_eV_per_atom": 0.42, "mean_states_per_eV_per_atom_in_ranges_from_the_fermi_level": {"−1.5 to 0 eV": 1.76, "−0.3 to 0 eV": 0.53, "0 to 0.3 eV": 0.28, "0 to 1.5 eV": 0.26}, "shares_at_the_fermi_level_percent": {"Pd 4d": 57, "Cu 3d": 11, "Ag 4d": 4, "the rest": 28}, "states_at_the_fermi_level_per_eV_per_atom_of_its_element": {"Pd 4d": 0.54, "Cu 3d": 0.15, "Ag 4d": 0.073}}, "ground_state": {"method": "r²SCAN", "program": "our DFT code", "energy_above_hull_meV_per_atom": 57, "magnetic_order": "none"}, "notes_on_the_results": {"notes": ["Within 1.5 eV of the Fermi level the density of states, per eV and atom and averaged over about 0.1 eV, is highest (2.60) at −1.30 eV. Within 1.5 eV of the Fermi level it is lowest (0.22) at +0.35 eV."]}, "run_times": {"this_property": ["Our DFT code, r²SCAN single point with density of states (9 atoms, 10×10×10 k-mesh, 19×19×19 k-mesh for the density of states): 98 s on 16 vCPUs (AMD EPYC)."]}}